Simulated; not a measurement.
{"formula": "AgMgIrF6", "space_group": "P-31c", "property": "effective masses", "method": {"name": "r²SCAN without spin–orbit coupling or phonons, as the bare bands' conductivity masses, averaged over each edge's carriers at 300 K", "program": "The DFT code and BoltzTraP2 26.3.1"}, "notes": ["A carrier's mass is the harmonic mean over directions.", "The distance to the next band is the least at one k-point, among the states within 0.1 eV of the edge.", "Spin–orbit coupling on its heavy atoms can change the masses markedly.", "Spin–orbit coupling splits a degenerate valence top, and can make the holes' density-of-states mass lighter.", "The remaining notes are on the crystal's structure and ground state.", "r²SCAN puts Cu's and Ag's filled d levels too high, so such a compound's gap is typically 1 to 2 eV too narrow, and can close.", "With spin–orbit coupling a gap in r²SCAN is usually too narrow, so it needn't be nearer the real one than the gap without."], "caution": "Some of these results are doubtful; see the notes after them.", "structure": {"cell": {"a": 5.311, "c": 10.401}, "sites": [["Ag", "2b", 0, 0, 0], ["Mg", "2c", "1/3", "2/3", 0.25], ["Ir", "2d", "2/3", "1/3", 0.25], ["F", "12i", 0.0028, 0.3584, 0.1488]], "relaxed_in": "r²SCAN", "starting_structure": "a calculated one from the Alexandria database"}, "values": {"electron_mass_mₑ": 0.62, "electron_masses_by_direction_mₑ": {"in the ab plane": 0.63, "along c": 0.61}, "electron_density_of_states_mass_mₑ": 0.6, "effective_density_of_conduction_states_at_300_K_per_cm3": 1.2e+19, "conduction_bottom_at": "Γ", "distance_to_the_next_conduction_band_eV": 0.42, "hole_mass_mₑ": 6.8, "hole_masses_by_direction_mₑ": {"in the ab plane": 8.1, "along c": 5.1}, "hole_density_of_states_mass_mₑ": 11, "effective_density_of_valence_states_at_300_K_per_cm3": 9.1e+20, "valence_top_at": "Γ", "distance_to_the_next_valence_band_eV": 0.0}, "ground_state": {"method": "r²SCAN", "program": "dft", "energy_above_hull_meV_per_atom": 59, "magnetic_order": "none"}, "notes_on_the_results": {"notes": ["Two bands meet at the valence top, to within 5 meV."], "on_the_method": {"known_error": "We have no test on bands as narrow as its holes', whose masses depend strongly on the functional, and whose real carriers often hop as small polarons."}}, "run_times": {"this_property": ["r²SCAN single point with band energies (18 atoms, 48 k-points, bands at 35 k-points): 17 s on 4 vCPUs (AMD EPYC).", "r²SCAN single point with band energies, 4 runs (18 atoms, 48 k-points): from 10 s (bands at 160 k-points) to 26 s (bands at 320 k-points) on 16 vCPUs (AMD EPYC), summing to 75 s.", "BoltzTraP2, band interpolation and Boltzmann transport (18 atoms, 10 bands, 349 irreducible k-points): 8 s on 4 vCPUs (AMD EPYC).", "Together these used 22 vCPU-minutes."]}}